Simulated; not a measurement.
{"formula": "C10H12N2O6SZn", "space_group": "C2/c", "property": "Bader charges", "method": {"name": "r²SCAN+rVV10, with Bader's analysis of the density", "program": "our DFT code", "known_error": "In our tests on over 100 crystals, our DFT code's and VASP's mean charges of an element differed by 0.01 e in the median, and by about 0.3 e at most, in perchlorates, where our DFT code's match a calculation with all the electrons."}, "notes": ["Sites are numbered by element in the order of the structure's list, and are given only where an element's atoms differ by 0.05 e or more.", "A Bader charge is not an oxidation state: in a salt it's usually smaller, and in an alloy it also counts how the atoms share the space.", "Our own script averages the atoms' charges, and gives any maximum of the density on a bond between two like atoms of a non-metal or metalloid to those atoms.", "The remaining notes are on the crystal's structure and ground state.", "The gap in r²SCAN+rVV10 is typically 20 to 30% too narrow, by our tests."], "structure": {"cell": {"a": 15.142, "b": 12.583, "c": 6.641, "beta": 104.01}, "sites": [["N", "8f", 0.0896, 0.1452, 0.2775], ["H", "8f", 0.069, 0.1212, 0.7697], ["H", "8f", 0.0979, 0.3963, 0.1046], ["H", "8f", 0.0896, 0.4552, 0.3042], ["H", "8f", 0.2069, 0.2322, 0.3148], ["H", "8f", 0.1922, 0.4264, 0.6557], ["H", "8f", 0.2362, 0.1071, 0.8256], ["Zn", "4e", 0, 0.2738, 0.25], ["C", "8f", 0.05, 0.0491, 0.2657], ["C", "8f", 0.1013, 0.044, 0.7824], ["C", "8f", 0.1797, 0.1522, 0.3064], ["C", "8f", 0.1948, 0.0361, 0.8126], ["C", "8f", 0.2353, 0.0636, 0.3246], ["O", "8f", 0.0266, 0.2772, 0.5922], ["O", "8f", 0.078, 0.4134, 0.8539], ["O", "8f", 0.1009, 0.3841, 0.2538], ["S", "4e", 0, 0.6554, 0.25]], "relaxed_in": "r²SCAN+rVV10", "starting_structure": "a measured one from the Crystallography Open Database"}, "values": {"mean_charges_e": {"N": -1.34, "H": 0.28, "Zn": 1.4, "C": 0.21, "O": -1.37, "S": 4.06}, "charges_of_unlike_sites_e": {"H1": 0.13, "H2": 0.64, "H3": 0.64, "H4": 0.09, "H5": 0.12, "H6": 0.08, "C1": 0.53, "C2": -0.02, "C3": 0.54, "C4": -0.02, "C5": -0.01, "O1": -1.43, "O2": -1.42, "O3": -1.26}, "mean_basin_volumes_Å3": {"N": 13.1, "H": 4.5, "Zn": 9.1, "C": 10.1, "O": 16.7, "S": 3.7}}, "ground_state": {"method": "r²SCAN+rVV10", "program": "our DFT code", "energy_above_hull_meV_per_atom": 180, "magnetic_order": "none"}, "notes_on_the_results": {"notes": ["The basins leave out 4% of the cell, where the density is under 0.001 electrons per bohr³."]}, "run_times": {"this_property": ["Our DFT code, r²SCAN+rVV10 single point with Bader charges (64 atoms, 75 k-points): 35 s on 16 vCPUs (AMD EPYC)."]}}